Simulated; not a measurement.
{"formula": "LaGaO3", "space_group": "Pnma", "property": "point defect", "of": {"defect": "Cl on O's site", "site": ["O", "4c", -0.0086, 0.25, 0.9307]}, "method": {"name": "r²SCAN supercell at one k-point, searched from several starting structures in PBEsol, corrected for its size, and set against HSE06's band edges", "program": "VASP 6.6.1, with our DFT code for the band edges and the permittivity, and pydefect 0.10.1 for the correction", "known_error": "Twenty donors' levels were 0.15 eV from measured ones on average, but the seven deeper than 0.1 eV were 0.4 off and the worst 1.4; formation energies were 0.5 eV off for Schottky and Frenkel pairs, nearly all in halides, and a like calculation of neutral oxygen vacancies was 0.8 eV off."}, "notes": ["Charges from +1 to −1 were calculated, in a supercell of 80 atoms whose images lie 11.0 Å apart. There, at one mean-value k-point, away from Γ, VASP relaxed nine defect structures with PBEsol, and then, with r²SCAN, the best at each charge that the defect held. A relaxation stops, often at its first step in the second functional, once it is predicted to gain under 4 meV more in the first or 8 meV in the second, and that gain is counted. One that runs out of steps may have up to 50 meV left. The size correction (after Kumagai and Oba) uses a static permittivity of 25 to 31 by axis. Of two sites it is on the one that is lowest at a charge of +1, by 0.11 eV in PBEsol. Its other charges were started only there, and on another site its levels may differ.", "The remaining notes are on the crystal's structure and ground state.", "The gap in r²SCAN is typically 20 to 30% too narrow, by our tests."], "caution": "Some of these results are doubtful; see the notes after them.", "structure": {"cell": {"a": 5.501, "b": 7.782, "c": 5.523}, "sites": [["La", "4c", 0.0203, 0.25, 0.4947], ["Ga", "4a", 0, 0, 0], ["O", "4c", -0.0086, 0.25, 0.9307], ["O", "8d", 0.2262, 0.5371, 0.7267]], "relaxed_in": "r²SCAN", "starting_structure": "a measured one from the Crystallography Open Database"}, "values": {"host_band_gap_eV": 5.42, "stable_charges": [1, 0], "further_charges_may_be_stable": true, "transition_levels": [{"charges": "+1/0", "above_valence_band_eV": null, "below_conduction_band_eV": null}], "formation_energy_with_fermi_level_at_valence_band_top_eV": {"+1": -0.1, "0": null}, "formation_energy_with_fermi_level_in_mid_gap_eV": 2.61, "growth_for_these_energies": {"favours_the_defect": "most", "chemical_potentials_from_elements_at_0_K_eV": {"Cl": -2.62, "O": -3.38}, "in_equilibrium_with": ["solid GaO from our own calculations", "solid LaOCl from the Materials Project"]}, "unpaired_electrons": {"+1": 0, "0": 1}}, "ground_state": {"method": "r²SCAN", "program": "our DFT code", "energy_above_hull_meV_per_atom": 0, "magnetic_order": "none"}, "notes_on_the_results": {"notes": ["Aligned by the mean electrostatic potential, HSE06's valence-band top lies 0.76 eV below r²SCAN's, and its conduction-band bottom 0.27 eV above r²SCAN's, whose gap is 4.38 eV with the supercell's settings. Unless it is said below, a deep level stays put while those edges move, so its depth changes by that edge's shift.", "It isn't known whether the defect can turn negative.", "At a charge of +1, it has 2 Ga at 2.29 Å and 4 La at 2.70 to 3.20 Å, where O had 2 Ga at 1.98 Å and 4 La at 2.41 to 3.12 Å. At a charge of 0 the defect has the localised electron. 97% of its orbital is on one La. The La's 11 bonds to O, of 2.40 to 3.04 Å, change by between −0.04 and +0.16 Å, and its bond to Cl, of 2.87 Å, lengthens by 0.04 Å.", "At a charge of −1 the extra electrons spread widely from each of the search's usual starting structures that settled in PBEsol, whose conduction band lies too low. So four distorted starting structures were relaxed again at a k-point where that band lies 0.60 eV higher. None gave a settled structure with those electrons localised in the gap. A DX centre isn't ruled out.", "These further numbers aren't settled. The distortion that traps the electron costs 0.91 eV, so that its light would peak at 4.44 eV.", "At a charge of 0 the electron settles on La, whose empty 4f levels r²SCAN puts too low, so that charge's energy and levels aren't settled.", "These numbers aren't settled, and are only for information. With the Fermi level at the valence-band top, the formation energy came out at 5.25 eV at a charge of 0. A localised carrier's energy is from an orbital of the distorted cell without it, and moves with its band edge from r²SCAN to HSE06. Counted from the valence-band top, the runs put the level (+1/0) at 5.35 eV.", "Cl₂ and O₂ are taken as no richer than at 1000 K and 1 bar, and all else is at 0 K. With the Fermi level less than 0.10 eV above the valence-band top its energy is below zero, so it would form until it had pushed the Fermi level back.", "Only the nearest neighbours are listed, so longer bonds may be left out. HSE06 often makes so wide a gap too narrow, by a few tenths of an eV or, in the widest, by over 2 eV, so levels may lie further from one edge or both than is given, and one just inside the true gap may be missed. The edges' error also passes into the formation energies of charged states, and of those with a shallow or localised carrier."]}, "run_times": {"this_property": ["Our DFT code, r²SCAN single point (20 atoms, 36 k-points): 8 s on 4 vCPUs (AMD EPYC).", "Our DFT code, HSE06 single point with band energies (20 atoms, 24 k-points, bands at 4 k-points): 86 s on 16 vCPUs (AMD EPYC).", "Our DFT code, r²SCAN single point with band energies (20 atoms, 72 k-points, bands at 4 k-points): 15 s on 4 vCPUs (AMD EPYC).", "Our DFT code, r²SCAN DFPT Γ-point phonons, permittivity and Born charges with their ground state (20 atoms, 36 k-points, further k-points of its own for the field's response): 46 s on 16 vCPUs (AMD EPYC).", "pydefect, finite-size charge corrections, 12 runs: 2 to 3 s each on 4 vCPUs, summing to 25 s.", "Its runs, timed or not, include those on the perfect crystal, and any on an element, but not those behind its hull of competing phases."]}}